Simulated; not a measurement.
{"formula": "Hf3Pd2Al4", "space_group": "C2/m", "property": "orbital make-up of the electronic states", "method": {"name": "r²SCAN, with Löwdin's projections of the states", "program": "our DFT code", "known_error": "In our tests on 61 crystals, our DFT code and VASP agreed within 0.05 eV on a centre and 1 point on a share nine times in ten, but another choice of orbitals often changes a share by 10 to 60% of itself, and typically moves a centre by 0.1 eV, or by 0.3 for an early metal's d and 0.7 for a metal's p."}, "notes": ["Our DFT code projects the states on free atoms' orbitals, made orthogonal by Löwdin's method, and our own script averages over energy, so counts and shares are approximate.", "A shell's centre is the mean energy of the middle 80% of its filled states, over all its element's atoms, and its marks are the means around their 10% and 90% points. Its count includes its share of the bonds, so a formally empty shell has one too.", "Energies are from the Fermi level, and states are counted down to −12 eV, or −17 for Hf 5d and Al 3p. A shell may have gaps between its marks, so its centre is a mean and needn't be a level. Weight in a distant band can pull a mark far out, and the centre too.", "Densities of states are of both spins, and are converged to about 5%, except beside narrow peaks and in dips. Those at the Fermi level are averaged over about 0.1 eV, so beside a steep edge they take in its tail.", "The rest of the states lies in shells that aren't named, such as most elements' outer s, or in no orbital, as between the atoms. Most metals' empty p shells aren't projected on, so their neighbours' counts and shares take in part of that weight.", "These states are calculated without spin–orbit coupling, which would split Hf 5d."], "structure": {"cell": {"a": 9.731, "b": 4.418, "c": 8.343, "beta": 119.69}, "sites": [["Hf", "2a", 0, 0, 0], ["Hf", "4i", 0.3449, 0, 0.3211], ["Pd", "4i", 0.3863, 0, 0.7222], ["Al", "4i", 0.0861, 0, 0.4132], ["Al", "4i", 0.2881, 0, 0.9491]], "relaxed_in": "r²SCAN", "starting_structure": "a calculated one from the Alexandria database"}, "values": {"filled_shells": {"Hf 5d": {"electrons_per_atom": 3.1, "centre_eV": -2.29, "lower_mark_eV": -5.7, "upper_mark_eV": -0.3}, "Pd 4d": {"electrons_per_atom": 9.2, "centre_eV": -3.95, "lower_mark_eV": -5.2, "upper_mark_eV": -2.3}, "Al 3p": {"electrons_per_atom": 2.3, "centre_eV": -3.12, "lower_mark_eV": -6.6, "upper_mark_eV": -0.7}}, "states_at_the_fermi_level_per_eV_per_atom": 0.57, "mean_states_per_eV_per_atom_in_ranges_from_the_fermi_level": {"−1.5 to 0 eV": 0.59, "−0.3 to 0 eV": 0.52, "0 to 0.3 eV": 0.56, "0 to 1.5 eV": 0.44}, "shares_at_the_fermi_level_percent": {"Hf 5d": 58, "Al 3p": 20, "Pd 4d": 13, "the rest": 9}, "states_at_the_fermi_level_per_eV_per_atom_of_its_element": {"Hf 5d": 0.99, "Pd 4d": 0.34, "Al 3p": 0.25}}, "ground_state": {"method": "r²SCAN", "program": "our DFT code", "energy_above_hull_meV_per_atom": 81, "magnetic_order": "none"}, "notes_on_the_results": {"notes": ["Within 1.5 eV of the Fermi level the density of states, per eV and atom and averaged over about 0.1 eV, is highest (0.76) at the upper end of that range. Within 1.5 eV of the Fermi level it is lowest (0.29) at +0.95 eV."]}, "run_times": {"this_property": ["Our DFT code, r²SCAN single point with density of states (9 atoms, 9×9×9 k-mesh, 17×17×17 k-mesh for the density of states): 1.9 min on 16 vCPUs (Intel Xeon)."]}}